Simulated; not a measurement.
{"material": "amorphous Zn₆₄Ga₃₆ oxide", "nominal_atomic_percent": {"Ga": 16.51, "O": 54.13, "Zn": 29.36}, "how_its_cells_were_made": "The learned potential PET-MAD-S 1.6 cooled 6 melts of about 97 atoms (starting temperature 2800 to 3200 K) at 62 to 71 K/ps, with its pressure corrected to DFT's, to 45% of their starting temperature, and then to 300 K in a few ps. VASP, in r²SCAN+rVV10 without spin, then relaxed each glass's atoms and volume at 0 K. Springs kept the hot anions from pairing. So fast a quench leaves more disorder than a real glass has, and the composition may really crystallise or unmix.", "cell": "Number 2 of 6. One cell's values scatter about the glass's.", "atoms_in_the_cell": {"Ga": 16, "O": 53, "Zn": 29}, "structure": {"method": "A learned potential's quench, last relaxed in r²SCAN+rVV10 by our DFT code.", "cubic_cell_side_angstrom": 10.534, "positions_angstrom": {"Ga": [[2.01, 0.62, 5.65], [5.94, 2.21, 0.56], [1.35, 5.51, 5.98], [4.87, 1.34, 6.22], [7.84, 1.2, 6.92], [2.02, 3.04, 3.4], [3.8, 8.16, 2.0], [0.84, 1.67, 0.13], [0.58, 8.03, 5.08], [8.61, 7.37, 1.67], [9.62, 3.22, 5.22], [0.89, 8.41, 8.12], [3.25, 6.32, 8.82], [3.78, 4.08, 6.32], [5.48, 4.08, 9.14], [6.68, 4.09, 5.94]], "O": [[6.12, 0.92, 7.48], [8.32, 10.39, 5.74], [4.03, 7.66, 3.79], [0.83, 10.39, 10.32], [5.15, 4.91, 5.1], [10.33, 6.81, 1.56], [2.05, 5.19, 9.99], [2.51, 4.41, 4.98], [4.37, 2.85, 10.14], [9.68, 8.24, 8.5], [6.38, 0.53, 0.15], [2.59, 5.03, 7.49], [9.67, 4.15, 9.14], [8.7, 2.0, 4.03], [9.54, 1.77, 0.5], [5.34, 8.22, 1.02], [4.85, 5.69, 9.68], [10.39, 4.54, 6.42], [1.27, 7.3, 6.65], [5.35, 3.78, 7.38], [10.38, 0.37, 2.64], [3.91, 10.31, 5.82], [6.93, 8.71, 8.27], [5.78, 2.38, 5.02], [8.08, 4.57, 4.6], [6.24, 2.65, 2.29], [7.34, 5.75, 6.92], [7.01, 3.43, 10.01], [4.16, 7.47, 7.65], [5.86, 5.42, 2.43], [8.32, 9.04, 0.9], [2.53, 1.41, 4.02], [9.3, 7.99, 5.47], [3.3, 2.18, 6.77], [9.08, 4.3, 1.83], [3.9, 10.42, 9.03], [3.0, 9.76, 1.68], [1.42, 2.24, 8.97], [0.95, 6.41, 4.23], [8.15, 3.0, 6.64], [2.82, 6.68, 1.63], [6.3, 7.9, 5.39], [2.08, 7.83, 9.45], [8.97, 0.87, 8.33], [0.27, 3.58, 3.69], [3.31, 4.13, 2.6], [1.7, 2.57, 1.43], [6.35, 10.09, 3.44], [0.31, 1.57, 5.91], [7.86, 7.29, 3.29], [1.57, 10.03, 7.38], [1.17, 9.68, 4.64], [7.74, 6.5, 0.2]], "Zn": [[9.74, 10.28, 0.91], [2.94, 3.98, 0.7], [1.32, 6.75, 0.46], [6.02, 7.24, 7.25], [1.73, 10.53, 2.81], [3.33, 1.73, 8.75], [3.52, 9.24, 7.47], [6.89, 1.39, 3.72], [8.28, 6.41, 5.14], [2.64, 9.67, 10.32], [5.72, 6.58, 4.0], [2.83, 5.95, 3.45], [8.69, 4.84, 0.08], [9.69, 2.4, 2.36], [4.93, 9.17, 4.64], [5.77, 6.37, 0.74], [8.62, 2.37, 9.47], [8.55, 8.95, 7.09], [0.29, 0.99, 7.84], [1.07, 4.15, 8.66], [8.86, 4.86, 7.61], [6.47, 9.69, 1.52], [5.88, 10.2, 9.01], [9.87, 0.39, 4.54], [10.41, 5.36, 2.88], [5.0, 3.77, 3.41], [7.44, 4.37, 2.74], [8.12, 8.12, 9.65], [7.7, 8.96, 4.4]]}}, "density": {"method": "The volume that VASP's r²SCAN+rVV10 gave after the learned potential's quench.", "known_error": "It was 4% from the measured density (root mean square) in 45 oxide glasses and dense films.", "g_per_cm3": 5.48}, "thermal_conductivity": {"method": "Calculated by the harmonic theory of Allen and Feldman, in r²SCAN+rVV10 without spin, by our plane-wave PAW DFT code. That relaxed the cell's atoms again at its volume, to 0.003 eV/Å, and found its force constants by perturbation theory, at 500 eV and Γ. They were interpolated to 4×4×4 wavevectors, with the long-ranged forces of the Born charges. A mode's diffusivity sums its couplings to the others by the heat flux, and we gave that sum's delta function a Gaussian's standard deviation of 1 meV, which is four spacings of the lower half of the modes. The modes have Bose–Einstein statistics, and the structure is frozen at every temperature. Anharmonicity, the long free paths of sound waves, any electrons' heat and a film's interfaces are left out.", "known_error": "It usually reads low, and it failed its check on films. For about 55 bulk oxide glasses at room temperature, it gave a median 0.8 of the measured value, and 0.65 to 1.1 for eight in ten. About a quarter of those were measured as diffusivities, which we multiplied by our own heat capacities. For 19 oxide and nitride films the median was 0.8 too, but that range was 0.5 to 1.6, and it predicted the changes between one laboratory's films no better than assuming none. In–Zn and In–Ga–Zn oxides read 0.45 to 0.75, and no oxide of Hf or Zr could be checked. Other temperatures are nearly unchecked, and the cold values can be much lower still, as Si₃N₄'s was at 100 K.", "at_300_k_w_per_m_k": 0.822, "along_x_y_and_z_at_300_k_w_per_m_k": [0.834, 0.79, 0.84], "by_temperature_w_per_m_k": {"100 K": 0.479, "150 K": 0.621, "200 K": 0.715, "250 K": 0.778, "300 K": 0.822, "400 K": 0.874, "500 K": 0.902, "600 K": 0.919}}, "dielectric_response": {"method": "Perturbation theory in r²SCAN+rVV10 by our DFT code, on a shifted 2×2×2 mesh, with the ions' part from the harmonic modes at Γ. One soft mode can dominate that part in a cell.", "known_error": "These weren't themselves checked against measurements. In 356 oxide cells both constants were a median 2% above those of a method in VASP, whose static constant erred by about 25% against measured oxides. That one was 1.6 to 1.8 times too high for five of nine films with much La or Zr, and only 0.4 to 0.6 of the four highest measured constants, those of Nb₂O₅, SrTa₂O₆, LaLuO₃ and a bismuth borate.", "electronic_dielectric_constant": 3.94, "static_dielectric_constant": 12.1, "mean_born_charges_e": {"Ga": 2.9, "O": -2.03, "Zn": 2.11}}, "run_times": ["r²SCAN+rVV10 relaxation, perturbation theory with a field and Allen–Feldman sums in our DFT code (98 atoms): 501 s on 16 vCPUs (AMD EPYC)."]}